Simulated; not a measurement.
{"formula": "C12H12Cl4N2O2Pu", "space_group": "P-1", "property": "Bader charges", "method": {"name": "r²SCAN+rVV10, with Bader's analysis of the density", "program": "our DFT code", "known_error": "In our tests on over 100 crystals, our DFT code's and VASP's mean charges of an element differed by 0.01 e in the median, and by about 0.3 e at most, in perchlorates, where our DFT code's match a calculation with all the electrons."}, "notes": ["Sites are numbered by element in the order of the structure's list, and are given only where an element's atoms differ by 0.05 e or more.", "A Bader charge is not an oxidation state: in a salt it's usually smaller, and in an alloy it also counts how the atoms share the space.", "Our own script averages the atoms' charges, and gives any maximum of the density on a bond between two like atoms of a non-metal or metalloid to those atoms.", "The values leave out spin–orbit coupling.", "The remaining notes are on the crystal's structure and ground state.", "A partly filled 5f shell has several states in r²SCAN, and a calculation can end in one that is up to 0.1 eV per atom above the lowest, with another gap and another ranking of the magnetic orders.", "r²SCAN puts the filled 5f levels of plutonium too high and the empty ones too low, so the real gap may be much wider than r²SCAN's.", "r²SCAN+rVV10 can choose the wrong magnetic order, or give one to a crystal that really has none."], "caution": "The crystal's structure or ground state is in some doubt; see the notes after the results.", "structure": {"cell": {"a": 6.848, "b": 8.126, "c": 8.227, "alpha": 80.94, "beta": 74.99, "gamma": 65.7}, "sites": [["N", "2i", 0.44, 0.3105, 0.7614], ["H", "2i", 0.1045, 0.7751, 0.5366], ["H", "2i", 0.1502, 0.3211, 0.416], ["H", "2i", 0.2654, 0.5284, 0.9113], ["H", "2i", 0.3332, 0.2499, 0.8197], ["H", "2i", 0.3839, 0.9023, 0.3934], ["H", "2i", 0.4686, 0.3233, 0.2171], ["Pu", "1a", 0, 0, 0], ["C", "2i", 0.0999, 0.458, 0.4514], ["C", "2i", 0.2374, 0.7039, 0.4364], ["C", "2i", 0.2589, 0.5399, 0.3838], ["C", "2i", 0.39, 0.7765, 0.3605], ["C", "2i", 0.409, 0.4695, 0.8134], ["C", "2i", 0.4429, 0.452, 0.2588], ["O", "2i", 0.2184, 0.8007, 0.0357], ["Cl", "2i", 0.1577, 0.2011, 0.113], ["Cl", "2i", 0.237, 0.0359, 0.6956]], "relaxed_in": "r²SCAN+rVV10", "starting_structure": "a measured one from the Crystallography Open Database"}, "values": {"mean_charges_e": {"N": -1.35, "H": 0.2, "Pu": 2.58, "C": 0.17, "O": -0.79, "Cl": -0.68}, "charges_of_unlike_sites_e": {"H1": 0.12, "H2": 0.09, "H3": 0.16, "H4": 0.5, "H5": 0.16, "H6": 0.13, "C1": -0.01, "C2": 0.03, "C3": 0.01, "C4": 0.48, "C5": 0.49, "C6": 0.02}, "mean_basin_volumes_Å3": {"N": 13.3, "H": 5.2, "Pu": 15.6, "C": 10.4, "O": 16.0, "Cl": 34.2}}, "ground_state": {"method": "r²SCAN+rVV10", "program": "our DFT code", "energy_above_hull_meV_per_atom": 230, "magnetic_order": "ferromagnetic", "kind_of_order_is_decided_in_this_method": false}, "notes_on_the_results": {"notes": ["The remaining notes are on the crystal's structure and ground state.", "The ground state's moments on plutonium are the spins alone, without the orbital moments that spin–orbit coupling brings. The real moments on plutonium, and their order, may be quite different, or they may vanish.", "The magnetic order is undecided, since the lowest states are too close to rank with confidence."]}, "run_times": {"this_property": ["Our DFT code, r²SCAN+rVV10 single point with Bader charges (33 atoms, 120 k-points, spin-polarised): 2.1 min on 16 vCPUs (AMD EPYC)."]}}